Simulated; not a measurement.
{"formula": "HfFe4Zn8", "space_group": "I4/mmm", "property": "Bader charges", "method": {"name": "r²SCAN, with Bader's analysis of the density", "program": "our DFT code", "known_error": "In our tests on over 100 crystals, our DFT code's and VASP's mean charges of an element differed by 0.01 e in the median, and by about 0.3 e at most, in perchlorates, where our DFT code's match a calculation with all the electrons."}, "notes": ["Sites are numbered by element in the order of the structure's list, and are given only where an element's atoms differ by 0.05 e or more.", "A Bader charge is not an oxidation state: in a salt it's usually smaller, and in an alloy it also counts how the atoms share the space.", "Our own script averages the atoms' charges, and gives any maximum of the density on a bond between two like atoms of a non-metal or metalloid to those atoms.", "Electrons between the atoms, as in an electride, count as an atom's unless the density has a maximum there.", "The values leave out spin–orbit coupling.", "The remaining notes are on the crystal's structure and ground state.", "r²SCAN puts the magnetic metals Cr, Fe and Co too low in energy beside many of their compounds, so one that has been made can seem unstable, most of all where that element is among its competing phases.", "r²SCAN can give a metal moments that are too large, or that the real one lacks, and can choose the wrong order."], "values": {"mean_charges_e": {"Hf": 1.56, "Fe": -0.07, "Zn": -0.16}, "charges_of_unlike_sites_e": {"Zn1": -0.1, "Zn2": -0.22}, "mean_basin_volumes_Å3": {"Hf": 15.8, "Fe": 12.9, "Zn": 14.3}}, "structure": {"cell": {"a": 8.526, "c": 5.008}, "sites": [["Hf", "2a", 0, 0, 0], ["Fe", "8f", 0.25, 0.25, 0.25], ["Zn", "8i", 0.3394, 0, 0], ["Zn", "8j", 0.2827, 0.5, 0]], "relaxed_in": "r²SCAN", "starting_structure": "a guess, made by putting other elements into a known structure and scaling its cell"}, "ground_state": {"method": "r²SCAN", "program": "our DFT code", "energy_above_hull_meV_per_atom": 93, "magnetic_order": "antiferromagnetic"}, "run_times": {"this_property": ["Our DFT code, r²SCAN single point with Bader charges (13 atoms, 500 k-points, spin-polarised): 28 s on 16 vCPUs (AMD EPYC)."]}}